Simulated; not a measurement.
{"material": "amorphous Hf₅₃Zr₄₇ oxide", "family": "amorphous high-κ oxides", "design": {"base": "Zr", "second": "Hf", "second_percent": 53, "third": null, "third_percent": 0, "fourth": null, "fourth_percent": 0, "nitrogen": 0}, "nominal_atomic_percent": {"Hf": 17.67, "O": 66.67, "Zr": 15.67}, "method": "One cell of this glass, which learned potentials quenched from the melt and DFT then relaxed. One cell's values scatter about the glass's. Springs kept the hot anions from pairing. So fast a quench leaves more disorder than a real glass has, and the composition may really crystallise or unmix. VASP then calculated the cells in r²SCAN+rVV10 at one k-point, without spin. A cell counts as relaxed if no force is over 0.15 eV/Å. A learned potential proposes how the ions follow a strain or a field, and directions in which it slides are pinned. That can leave one cell's modulus a fifth too high. The moduli are Voigt's averages, an upper bound. Neighbours are counted within 1.32 times the cation's usual distance to its three nearest anions, and their means are over the cations. The mean bond length averages each kind of bond's median. The formation energy is from the elements' crystals and molecules, whose runs had their own cutoff and k-meshes, with no correction. The electrons' responses are plain r²SCAN's. The spectrum is of independent electrons on a finer mesh, with the empty bands raised by HSE06's shift. Tauc's line is fitted where α is 30,000 to 200,000 per cm, and no gap is given where it ends well below the cells' lowest transitions. The index is at 633 nm, from ε∞ in a finite field, with that spectrum's dispersion.", "check_against_measurements": {"summary": "Against measurements on dense films and bulk glasses of oxides and oxynitrides, this method's mean error, and its root-mean-square error in a change, were: density 1% low and 5% (45 cases); Young's modulus 18% low and 21% (29 cases); index 1% high and 3% (34 cases); dielectric constant κ 3% low and 37% (76 cases); Tauc gap 13% low and 23% (31 cases, and 1 with no value). Over amorphous materials of all sorts, they were 1% high and 2% for 50 bond lengths, and 1% high and 13% for 53 coordination numbers. No formation energy or thermal conductivity was compared.", "properties": {"density": {"bar": "met", "least_change_taken_as_resolved": "12%"}, "Young's modulus": {"bar": "missed, with an error in a change of 21% (23% among films), against a bar of 11% and 64% for predicting no change", "least_change_taken_as_resolved": "26%"}, "refractive index": {"bar": "missed, with an error in a change of 4.1% among films, against a bar of 3.5% and 19% for predicting no change", "least_change_taken_as_resolved": "7%"}, "dielectric constant κ": {"bar": "missed, with an error in a change of 37% (45% among films), against a bar of 15% and 90% for predicting no change", "least_change_taken_as_resolved": "57%"}, "Tauc gap": {"bar": "missed, with an error in a change of 23%, against a bar of 9% and 39% for predicting no change", "least_change_taken_as_resolved": "26%"}, "mean bond length": {"bar": "missed, with an error in a change of 2.7% among films, against a bar of 2% and 22% for predicting no change", "least_change_taken_as_resolved": "4%"}, "mean coordination number": {"bar": "missed, with an error in a change of 13% (15% among films), against a bar of 10% and 69% for predicting no change", "least_change_taken_as_resolved": "17%"}}}, "known_limit": "In the comparison with measurements, five of nine films with much La or Zr had a calculated κ of 1.6 to 1.8 times the measured one, though two of LaLuO₃ had a third too little. So a rise in κ that comes from adding either may not be real.", "atoms_in_the_cell": {"Hf": 18, "O": 68, "Zr": 16}, "density_g_per_cm3": 7.526, "youngs_modulus_gpa": 143.065, "mean_coordination": 6.412, "mean_bond_length_angstrom": 2.117, "formation_energy_ev_per_atom": -3.677, "static_dielectric_constant": 21.745, "refractive_index": 2.135, "tauc_gap_ev": 5.118, "bulk_modulus_gpa": 135.703, "shear_modulus_gpa": 54.015, "electronic_dielectric_constant": 4.412, "hse06_gap_between_levels_at_gamma_ev": 4.864, "failures": [], "structure_from_the_learned_potential": {"cubic_cell_side_angstrom": 10.838, "positions_angstrom": {"Hf": [[5.435, 1.159, 5.765], [10.623, 10.631, 6.283], [1.605, 6.193, 6.833], [2.346, 7.186, 3.469], [10.457, 1.822, 3.511], [7.413, 6.063, 3.842], [4.074, 2.799, 0.254], [4.829, 8.056, 6.021], [6.114, 2.99, 8.417], [5.263, 9.043, 2.929], [8.289, 2.673, 5.919], [4.986, 5.681, 1.533], [9.569, 7.963, 8.61], [1.591, 6.115, 0.067], [0.799, 2.203, 10.778], [0.649, 3.139, 6.218], [7.8, 3.321, 1.04], [1.909, 8.579, 8.777]], "O": [[9.097, 6.038, 8.119], [3.168, 10.041, 9.364], [1.19, 8.671, 2.949], [6.361, 9.851, 9.402], [5.685, 5.08, 3.45], [5.792, 10.735, 4.092], [1.229, 6.534, 4.986], [3.563, 10.382, 2.633], [9.825, 8.432, 1.218], [9.233, 10.165, 7.9], [6.356, 5.044, 8.531], [10.135, 1.801, 7.024], [8.798, 2.315, 2.51], [5.77, 3.903, 0.827], [10.463, 6.451, 10.328], [2.553, 1.977, 9.889], [6.92, 2.103, 4.573], [8.144, 4.947, 2.268], [2.335, 6.312, 8.997], [7.925, 5.096, 5.509], [7.022, 9.878, 2.053], [8.529, 0.07, 10.606], [2.016, 2.249, 7.177], [4.222, 2.443, 4.619], [3.228, 4.886, 6.687], [5.403, 6.08, 6.167], [3.16, 4.723, 0.875], [9.97, 9.108, 5.286], [10.789, 0.855, 9.596], [8.935, 7.182, 3.142], [4.855, 1.392, 7.818], [5.678, 7.511, 8.204], [9.064, 0.871, 4.901], [5.971, 3.301, 6.415], [3.485, 0.363, 5.769], [0.43, 7.648, 7.584], [3.185, 7.685, 7.182], [6.286, 7.805, 4.278], [6.638, 6.946, 1.308], [4.701, 6.406, 10.387], [9.497, 2.782, 10.465], [2.224, 8.168, 0.044], [7.362, 1.074, 7.17], [3.168, 5.138, 3.806], [1.438, 10.194, 7.402], [5.613, 9.847, 6.442], [4.035, 7.319, 2.253], [8.073, 7.778, 10.083], [9.908, 3.3, 4.859], [8.003, 8.062, 7.146], [3.145, 2.416, 2.063], [0.35, 4.678, 7.386], [0.462, 2.783, 1.885], [5.053, 9.2, 0.717], [6.99, 1.965, 9.929], [3.689, 8.4, 4.493], [1.226, 5.925, 2.074], [8.33, 4.989, 10.639], [1.52, 2.863, 4.29], [0.848, 4.215, 10.274], [9.754, 10.735, 2.559], [6.664, 1.632, 1.684], [0.101, 9.048, 9.666], [4.511, 0.831, 0.227], [8.363, 3.325, 8.024], [1.268, 0.242, 0.901], [0.894, 0.478, 4.602], [4.403, 3.769, 9.229]], "Zr": [[10.285, 10.179, 0.393], [3.061, 10.061, 0.627], [2.856, 0.982, 4.0], [7.331, 6.108, 7.186], [6.044, 7.911, 10.246], [1.995, 4.017, 2.605], [7.603, 0.677, 3.245], [8.937, 1.387, 8.949], [9.834, 4.606, 9.356], [6.431, 0.141, 0.347], [2.949, 0.788, 7.986], [7.168, 9.851, 7.628], [4.349, 5.749, 8.405], [10.139, 8.831, 3.334], [8.734, 6.669, 0.995], [4.581, 4.387, 5.114]]}}, "structure_relaxed_by_dft": {"cubic_cell_side_angstrom": 10.832, "positions_angstrom": {"Hf": [[5.435, 1.16, 5.758], [10.616, 10.638, 6.265], [1.596, 6.193, 6.833], [2.349, 7.192, 3.476], [10.45, 1.83, 3.498], [7.422, 6.046, 3.836], [4.094, 2.778, 0.263], [4.821, 8.043, 6.029], [6.128, 2.984, 8.408], [5.267, 9.03, 2.934], [8.284, 2.691, 5.92], [4.971, 5.67, 1.548], [9.55, 8.0, 8.583], [1.597, 6.105, 0.066], [0.818, 2.205, 10.77], [0.657, 3.153, 6.212], [7.797, 3.318, 1.02], [1.898, 8.58, 8.766]], "O": [[9.08, 6.059, 8.129], [3.162, 10.041, 9.359], [1.186, 8.671, 2.937], [6.345, 9.834, 9.397], [5.692, 5.072, 3.456], [5.806, 10.721, 4.108], [1.221, 6.505, 4.974], [3.576, 10.362, 2.638], [9.808, 8.436, 1.217], [9.232, 10.16, 7.885], [6.351, 5.038, 8.535], [10.12, 1.816, 7.019], [8.798, 2.32, 2.489], [5.771, 3.904, 0.839], [10.464, 6.433, 10.349], [2.576, 1.981, 9.889], [6.918, 2.115, 4.57], [8.14, 4.939, 2.26], [2.327, 6.308, 8.982], [7.92, 5.087, 5.512], [7.032, 9.868, 2.063], [8.532, 0.061, 10.575], [1.981, 2.246, 7.213], [4.228, 2.436, 4.602], [3.191, 4.865, 6.66], [5.378, 6.064, 6.176], [3.16, 4.704, 0.873], [9.966, 9.104, 5.286], [10.809, 0.86, 9.58], [8.933, 7.167, 3.134], [4.861, 1.397, 7.81], [5.655, 7.489, 8.203], [9.063, 0.877, 4.897], [5.965, 3.305, 6.41], [3.476, 0.375, 5.773], [0.415, 7.643, 7.586], [3.154, 7.686, 7.16], [6.271, 7.781, 4.284], [6.62, 6.933, 1.31], [4.685, 6.391, 10.391], [9.514, 2.783, 10.451], [2.217, 8.157, 0.038], [7.358, 1.089, 7.164], [3.189, 5.151, 3.782], [1.427, 10.189, 7.395], [5.582, 9.844, 6.456], [4.032, 7.327, 2.251], [8.073, 7.772, 10.073], [9.907, 3.3, 4.852], [7.963, 8.071, 7.135], [3.138, 2.402, 2.056], [0.332, 4.682, 7.395], [0.468, 2.787, 1.88], [5.061, 9.189, 0.725], [6.996, 1.983, 9.944], [3.685, 8.399, 4.498], [1.242, 5.927, 2.073], [8.313, 4.98, 10.621], [1.531, 2.866, 4.29], [0.863, 4.213, 10.257], [9.757, 10.738, 2.559], [6.658, 1.628, 1.681], [0.093, 9.044, 9.665], [4.52, 0.816, 0.229], [8.348, 3.334, 8.017], [1.28, 0.247, 0.902], [0.899, 0.492, 4.601], [4.409, 3.758, 9.229]], "Zr": [[10.289, 10.177, 0.402], [3.066, 10.042, 0.63], [2.858, 0.976, 3.987], [7.321, 6.106, 7.191], [6.04, 7.893, 10.243], [1.997, 4.02, 2.605], [7.598, 0.688, 3.244], [8.958, 1.389, 8.94], [9.84, 4.618, 9.344], [6.442, 0.128, 0.348], [2.953, 0.782, 7.976], [7.148, 9.871, 7.621], [4.339, 5.717, 8.422], [10.124, 8.819, 3.328], [8.735, 6.657, 0.988], [4.579, 4.38, 5.115]]}}, "run_times": ["melt and quench on the learned potential PET-MAD-S 1.6 (with VASP's single points, to correct its pressure), 4 runs (102 atoms): 6,492 to 8,487 s each on 4 vCPUs (AMD EPYC, Intel Xeon).", "r²SCAN+rVV10 relaxation in VASP, 6 runs (102 atoms): 265 to 737 s each on 16 vCPUs (AMD EPYC, Intel Xeon).", "r²SCAN response to a field in VASP, 4 runs (102 atoms): 1,062 to 2,627 s each on 16 vCPUs (AMD EPYC, Intel Xeon).", "r²SCAN+rVV10 force constants in VASP, 4 runs (102 atoms): 461 to 598 s each on 16 vCPUs (Intel Xeon).", "r²SCAN+rVV10 elastic constants in VASP, 6 runs (102 atoms): 840 to 8,031 s each on 16 vCPUs (AMD EPYC, Intel Xeon).", "HSE06 levels in VASP, 4 runs (102 atoms): 199 to 221 s each on 16 vCPUs (AMD EPYC).", "r²SCAN optical spectrum in VASP, 4 runs (102 atoms): 927 to 1,144 s each on 16 vCPUs (AMD EPYC).", "melt and quench on the learned potential PET-MAD-S 1.6, 2 runs (102 atoms): 3,666 to 9,513 s each on 4 vCPUs (AMD EPYC, Intel Xeon)."]}